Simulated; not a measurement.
{"material": "amorphous Sm₀.₆Lu₀.₄O₁.₀₉N₀.₂₇ on 4H-SiC", "family": "amorphous insulators on GaN and silicon carbide", "design": {"channel": "4H-SiC", "host": "Sm", "guest": "Lu", "share": 0.4, "nitrogen": 0.2}, "what": "one cell of amorphous Sm₀.₆Lu₀.₄O₁.₀₉N₀.₂₇", "formula": "Lu17Sm25N12O45", "method": "Quenched from the melt with the learned potential PET-MAD, which also gave the vibrations, and relaxed with its cell in r²SCAN (our DFT code). The gap with vibrations is from one snapshot, so its difference from the gap at rest is noisy. A gap is at Γ. It passes over one filled level for every 20 anions, and up to as many empty ones that are spread over fewer than ten atoms. The optical permittivity is from r²SCAN in VASP.", "check_against_measurements": {"summary": "Barriers for holes were compared with 18 photoemission values from three groups, mostly of simple oxides on GaN. A change of insulator within one group's values was 0.63 eV off, against 1.03 eV for predicting no change, but among the metal oxides alone it was hardly better than predicting no change. Barriers for electrons failed the same check (1.6 eV off, no better than no change), and oxynitrides, the interface's own dipole and the other properties are unchecked.", "properties": {"barrier for holes": {"bar": "missed, with an error in a change of 0.63 eV, where 0.5 was allowed and predicting no change gives 1.03", "least_change_taken_as_resolved": "0.65 eV"}}, "failed": {"barrier for electrons": "an error in a change of 1.63 eV, against a bar of 0.50 and 1.60 for predicting no change"}}, "known_limit": "Against 12 measured cases on GaN and SiC, ten of this method's conduction edges were within about 0.8 eV, as often high as low. MgO's was about 3 eV too low, and that of an oxide of Al and Ti 1.5 eV too high. So a change in the barrier for electrons between insulators was no better than predicting none. Where our DFT code holds a lanthanide's 4f shell in the core, it uses pslibrary's PAW files with an added f projector. That projector was set by agreement with VASP, so a repeat in VASP isn't wholly independent.", "caveats": ["The learned potential treated Sm as Y. DFT has Sm with its 4f shell in the core, so the edges leave out any 4f levels.", "By our own rule, a cell is partly crystallised if its cations' strongest Bragg peak is over half a perfect crystal's. Glassy ones have 0.15 to 0.4 of it, and some lie between.", "The hybrid's gaps of these glasses can miss those of real films by about 2 eV either way. Silica's is 9.9 eV against a measured 8.9 (Afanas'ev and Stesmans, 2000), and MgO's barriers on GaN are 2.3 eV for holes and 0.1 for electrons, against a measured 1.2 and 2.8 (Supardan and colleagues, 2019)."], "quench_ps": 13.8, "partly_crystallised": false, "density_g_cm3": 7.885, "optical_permittivity_zz": 4.436, "gap_ev": {"r2scan": 2.375, "hse06": 3.103, "dielectric_dependent_pbe0": 3.643, "dielectric_dependent_pbe0_with_vibrations": 3.536}, "cations": {"Lu": {"anions_around": 5.588, "median_bond_angstrom": 2.246}, "Sm": {"anions_around": 5.96, "median_bond_angstrom": 2.383}}, "largest_force_left_ev_angstrom": 0.015, "structure_from_learned_potential": {"lattice_angstrom": [[11.52, 0.0, 0.0], [0.0, 11.52, 0.0], [0.0, 0.0, 11.52]], "sites_fractional": [["Lu", 0.0809, 0.195, 0.6467], ["O", 0.6081, 0.1551, 0.1288], ["N", 0.2804, 0.8388, 0.4866], ["Sm", 0.1473, 0.2593, 0.3222], ["Lu", 0.9253, 0.849, 0.199], ["Sm", 0.9869, 0.5936, 0.3869], ["Sm", 0.4873, 0.6491, 0.6224], ["Sm", 0.765, 0.6154, 0.1228], ["O", 0.1256, 0.3702, 0.6682], ["N", 0.8533, 0.2336, 0.0098], ["O", 0.92, 0.9933, 0.064], ["Sm", 0.9123, 0.0124, 0.4508], ["N", 0.5453, 0.3044, 0.4263], ["Sm", 0.4905, 0.3615, 0.8065], ["N", 0.7975, 0.4054, 0.5463], ["Sm", 0.4282, 0.1881, 0.5346], ["Sm", 0.4113, 0.4191, 0.33], ["N", 0.0735, 0.7185, 0.7906], ["Lu", 0.2749, 0.6655, 0.8509], ["Sm", 0.0583, 0.5544, 0.67], ["O", 0.7549, 0.7535, 0.7611], ["O", 0.9025, 0.9303, 0.8352], ["Sm", 0.8061, 0.1084, 0.166], ["O", 0.911, 0.194, 0.7288], ["Sm", 0.1951, 0.9094, 0.3188], ["Lu", 0.2761, 0.4346, 0.5816], ["O", 0.4176, 0.0239, 0.0223], ["O", 0.2882, 0.5879, 0.6858], ["Sm", 0.0695, 0.875, 0.9271], ["Lu", 0.4917, 0.6855, 0.1793], ["Lu", 0.4428, 0.8564, 0.9368], ["O", 0.0274, 0.9651, 0.3042], ["Sm", 0.7245, 0.7846, 0.4113], ["O", 0.2899, 0.3104, 0.4316], ["Lu", 0.6463, 0.1587, 0.3644], ["Lu", 0.7921, 0.3769, 0.904], ["O", 0.4625, 0.7281, 0.7967], ["Lu", 0.7602, 0.8278, 0.9306], ["O", 0.1354, 0.8805, 0.1122], ["N", 0.7881, 0.9511, 0.2939], ["Lu", 0.5751, 0.1228, 0.9393], ["N", 0.7884, 0.1525, 0.4771], ["O", 0.9246, 0.6549, 0.5694], ["O", 0.5738, 0.5168, 0.2347], ["O", 0.6449, 0.453, 0.9918], ["Sm", 0.8927, 0.2983, 0.4126], ["Sm", 0.2175, 0.7018, 0.1316], ["O", 0.8405, 0.6822, 0.2912], ["O", 0.1399, 0.5544, 0.4949], ["N", 0.7554, 0.3181, 0.2671], ["Sm", 0.0873, 0.0805, 0.1248], ["Sm", 0.6662, 0.4549, 0.4117], ["Sm", 0.7378, 0.2352, 0.6378], ["O", 0.1064, 0.7174, 0.3043], ["O", 0.4214, 0.2063, 0.8889], ["Sm", 0.2077, 0.902, 0.6525], ["Lu", 0.2618, 0.6648, 0.4083], ["O", 0.0154, 0.4181, 0.31], ["O", 0.2978, 0.5401, 0.2231], ["O", 0.5748, 0.7834, 0.3061], ["O", 0.9714, 0.184, 0.2401], ["N", 0.8995, 0.7389, 0.0337], ["O", 0.6553, 0.6199, 0.5132], ["O", 0.3993, 0.5535, 0.4697], ["O", 0.1055, 0.0815, 0.9271], ["O", 0.342, 0.7825, 0.2649], ["Sm", 0.9845, 0.6011, 0.9342], ["O", 0.4173, 0.3156, 0.1625], ["Lu", 0.2833, 0.079, 0.8658], ["Lu", 0.6143, 0.3511, 0.1436], ["O", 0.1416, 0.2961, 0.1183], ["Lu", 0.5392, 0.603, 0.9172], ["N", 0.378, 0.704, 0.0232], ["Lu", 0.9503, 0.344, 0.1401], ["O", 0.388, 0.4814, 0.9141], ["O", 0.034, 0.9503, 0.6033], ["O", 0.591, 0.5266, 0.7454], ["Sm", 0.2793, 0.4259, 0.0627], ["O", 0.7964, 0.8929, 0.559], ["O", 0.162, 0.5706, 0.9963], ["Sm", 0.7661, 0.567, 0.6607], ["O", 0.5473, 0.827, 0.5587], ["O", 0.0489, 0.1892, 0.4698], ["O", 0.4043, 0.3283, 0.6517], ["N", 0.2691, 0.888, 0.848], ["Sm", 0.4552, 0.882, 0.4062], ["O", 0.6594, 0.2597, 0.8263], ["N", 0.6299, 0.7223, 0.0347], ["Lu", 0.9229, 0.1079, 0.8889], ["O", 0.2417, 0.095, 0.6826], ["O", 0.5783, 0.1024, 0.6223], ["Lu", 0.9219, 0.818, 0.6806], ["O", 0.2364, 0.093, 0.25], ["O", 0.8982, 0.4986, 0.7931], ["Sm", 0.6461, 0.93, 0.6731], ["O", 0.8798, 0.4833, 0.0431], ["O", 0.6194, 0.9564, 0.8719], ["Sm", 0.4159, 0.1227, 0.1832], ["O", 0.4727, 0.0662, 0.3616]]}, "structure_after_r2scan": {"lattice_angstrom": [[11.862, -0.391, 0.235], [-0.391, 11.542, 0.375], [0.235, 0.375, 11.752]], "sites_fractional": [["Lu", 0.0934, 0.1807, 0.6304], ["O", 0.5999, 0.1862, 0.0654], ["N", 0.2832, 0.8309, 0.4862], ["Sm", 0.1502, 0.2681, 0.3266], ["Lu", 0.9106, 0.8553, 0.2015], ["Sm", 0.9757, 0.5832, 0.4], ["Sm", 0.4852, 0.644, 0.6267], ["Sm", 0.7534, 0.6107, 0.1281], ["O", 0.119, 0.3559, 0.6699], ["N", 0.882, 0.2375, 0.0085], ["O", 0.9142, 0.9961, 0.066], ["Sm", 0.9071, 0.0138, 0.449], ["N", 0.5375, 0.315, 0.455], ["Sm", 0.5077, 0.3615, 0.8098], ["N", 0.8307, 0.4292, 0.5181], ["Sm", 0.4064, 0.197, 0.5897], ["Sm", 0.412, 0.4155, 0.3517], ["N", 0.0781, 0.7357, 0.7799], ["Lu", 0.2618, 0.6773, 0.8516], ["Sm", 0.0604, 0.5504, 0.6754], ["O", 0.8049, 0.7139, 0.7998], ["O", 0.9102, 0.9362, 0.8342], ["Sm", 0.7817, 0.1164, 0.1649], ["O", 0.9423, 0.1756, 0.7271], ["Sm", 0.1883, 0.9083, 0.3266], ["Lu", 0.2672, 0.4406, 0.5933], ["O", 0.4225, 0.0273, 0.99], ["O", 0.2625, 0.5835, 0.7033], ["Sm", 0.0632, 0.8782, 0.935], ["Lu", 0.4819, 0.6873, 0.1863], ["Lu", 0.4495, 0.8464, 0.929], ["O", 0.0201, 0.9631, 0.2987], ["Sm", 0.7131, 0.7806, 0.4153], ["O", 0.2764, 0.2999, 0.4644], ["Lu", 0.6188, 0.1653, 0.406], ["Lu", 0.7888, 0.3707, 0.9285], ["O", 0.4567, 0.7218, 0.8004], ["Lu", 0.7653, 0.8279, 0.9262], ["O", 0.1329, 0.8918, 0.1141], ["N", 0.7867, 0.947, 0.3], ["Lu", 0.5792, 0.111, 0.9042], ["N", 0.7632, 0.1396, 0.5233], ["O", 0.9356, 0.6649, 0.5791], ["O", 0.5747, 0.5175, 0.24], ["O", 0.6485, 0.4596, 0.0027], ["Sm", 0.8777, 0.2893, 0.3904], ["Sm", 0.2107, 0.7172, 0.1325], ["O", 0.8286, 0.6726, 0.2985], ["O", 0.1384, 0.5487, 0.4973], ["N", 0.7256, 0.2869, 0.2695], ["Sm", 0.0821, 0.0893, 0.1301], ["Sm", 0.6703, 0.4638, 0.4135], ["Sm", 0.8037, 0.27, 0.6566], ["O", 0.1107, 0.7137, 0.3089], ["O", 0.4536, 0.1617, 0.7883], ["Sm", 0.2059, 0.8874, 0.6512], ["Lu", 0.2642, 0.6623, 0.4021], ["O", 0.0136, 0.4183, 0.2981], ["O", 0.3088, 0.5552, 0.2427], ["O", 0.5564, 0.7669, 0.3219], ["O", 0.9567, 0.1888, 0.2384], ["N", 0.8965, 0.7466, 0.0354], ["O", 0.6505, 0.6066, 0.528], ["O", 0.3873, 0.5576, 0.4784], ["O", 0.1191, 0.082, 0.927], ["O", 0.3394, 0.8045, 0.2503], ["Sm", 0.9641, 0.614, 0.9226], ["O", 0.4113, 0.3187, 0.1808], ["Lu", 0.2927, 0.063, 0.857], ["Lu", 0.5963, 0.3499, 0.1494], ["O", 0.1483, 0.3061, 0.1204], ["Lu", 0.5341, 0.6008, 0.9272], ["N", 0.3764, 0.6822, 0.0238], ["Lu", 0.9746, 0.3514, 0.1265], ["O", 0.4094, 0.4484, 0.9363], ["O", 0.0449, 0.9553, 0.5872], ["O", 0.5926, 0.5381, 0.7591], ["Sm", 0.2864, 0.4556, 0.0757], ["O", 0.801, 0.8784, 0.568], ["O", 0.1463, 0.5841, 0.9937], ["Sm", 0.7711, 0.5743, 0.669], ["O", 0.5641, 0.8219, 0.5557], ["O", 0.0308, 0.1908, 0.4643], ["O", 0.4068, 0.3714, 0.6652], ["N", 0.2764, 0.8784, 0.8511], ["Sm", 0.4617, 0.8986, 0.4112], ["O", 0.6802, 0.2642, 0.8146], ["N", 0.6231, 0.7276, 0.0362], ["Lu", 0.943, 0.1116, 0.8966], ["O", 0.2441, 0.0898, 0.6781], ["O", 0.5158, 0.0534, 0.5379], ["Lu", 0.9312, 0.8226, 0.6842], ["O", 0.2329, 0.1019, 0.2528], ["O", 0.8868, 0.4708, 0.7927], ["Sm", 0.652, 0.9689, 0.6387], ["O", 0.8748, 0.4824, 0.0521], ["O", 0.6315, 0.952, 0.8482], ["Sm", 0.4111, 0.1208, 0.1596], ["O", 0.5098, 0.0646, 0.2961]]}, "run_times": ["r²SCAN and HSE06 on the channel's crystal in our DFT code (8 atoms): 8 s on 16 vCPUs (Intel Xeon).", "melt, quench and vibrations of the glass with PET-MAD, 6 runs (99 atoms): 1,732 to 2,058 s each on 4 vCPUs (AMD EPYC).", "r²SCAN relaxation of the glass in our DFT code, 6 runs (99 atoms): 402 to 1,537 s each on 16 vCPUs (Intel Xeon).", "levels of the glass in our DFT code, once with HSE06 and twice with dielectric-dependent PBE0, 6 runs (99 atoms): 718 to 1,061 s each on 16 vCPUs (Intel Xeon).", "melt and quench of the insulator on the channel with PET-MAD, 10 runs (273 atoms): 756 to 3,607 s each on 16 vCPUs (AMD EPYC, Intel Xeon).", "r²SCAN relaxation of the stack in our DFT code, 10 runs (369 atoms): 290 to 799 s each on 16 vCPUs (Intel Xeon)."]}